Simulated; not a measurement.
{"formula": "Bi2Te3", "space_group": "R-3m", "property": "phonon-limited carrier mobility", "of": {"carriers": "electrons"}, "method": {"name": "An attempt at the iterated Boltzmann equation with all phonons and electron–phonon matrix elements in PBEsol at the structure given, dipoles and quadrupoles included, on bands that our own script fitted to HSE06's, with spin–orbit coupling in the bands but not in the permittivities", "program": "ABINIT 10.8.3, and our DFT code for HSE06's bands"}, "notes": ["The phonon that bends the layers is hard to interpolate, and our own script may have corrected it, which moved that phonon by 15 to 27% in two tests.", "Spin–orbit coupling, which the permittivities lack, can bring the bands' edges up to about 1 eV closer with so heavy an element, so the electronic permittivity may be too low.", "The remaining notes are on the crystal's structure and ground state.", "The ground state's two gaps alone don't show whether spin–orbit coupling has inverted the bands.", "Without spin–orbit coupling, the gap in r²SCAN+rVV10 of a compound of Pb, Bi or Po can be far wider than the real one, as it is in PbTe and Bi₂Te₃.", "With spin–orbit coupling a gap in r²SCAN+rVV10 is usually too narrow, unless the bands are inverted, so it needn't be nearer the real one than the gap without."], "caution": "Some of these results are doubtful; see the notes after them.", "values": {"drift_mobility_300K_cm2_per_V_s": null}, "structure": {"cell": {"a": 4.393, "c": 31.47}, "sites": [["Bi", "6c", 0, 0, 0.3982], ["Te", "3a", 0, 0, 0], ["Te", "6c", 0, 0, 0.2141]], "relaxed_in": "r²SCAN+rVV10", "starting_structure": "a measured one from the Crystallography Open Database"}, "measured": ["The measured static permittivity is 75, along c, at 15 K, from far-infrared reflectivity, on a single crystal (Richter et al., Physica Status Solidi B, 1977).", "The measured static permittivity is 290, in the basal plane, at 15 K, from far-infrared reflectivity, on a single crystal (Richter et al., Physica Status Solidi B, 1977).", "The measured electronic permittivity is 50, along c (quoted by Richter et al., Physica Status Solidi B, 1977).", "The measured electronic permittivity is 85, in the basal plane (quoted by Richter et al., Physica Status Solidi B, 1977).", "A static permittivity can change greatly with temperature where a phonon is soft."], "ground_state": {"method": "r²SCAN+rVV10", "program": "our DFT code", "energy_above_hull_meV_per_atom": 0, "magnetic_order": "none"}, "notes_on_the_results": {"notes": ["No value is given, since our fit of PBEsol's bands to HSE06's misses some of HSE06's levels near the edge by too much. The valleys that are named are PBEsol's, so their places and number may be wrong, above all if it inverts the bands.", "The run's numbers follow all the same, and may be far off. Its mobility at 300 K came out at 230 cm²/(V s) as a mean over directions, with 300 in the basal plane and 96 along c.", "The electrons lie in two valleys near k = (0, 0, 1.07) in the cell's reciprocal vectors. The valleys' places and number are PBEsol's.", "Averaged over the electrons at 300 K, their conductivity mass is 0.29 mₑ as a mean over directions and their density-of-states mass, for all the valleys together, 0.60 mₑ. The mobility and that conductivity mass imply that they lose their momentum every 38 fs.", "With PBEsol's gap widened by 0.06 eV, and without spin–orbit coupling, the electronic permittivity is 28.7 and the static one 70.8 as a mean over directions. The difference between their inverses, 0.021, and the polar phonons' energy set how strongly those of long wavelength scatter. The highest phonon has 18 meV. At shorter wavelengths the scattering keeps more of PBEsol's own screening.", "With a third as many wavevectors for the carriers, the mobility is 65% higher, so the value isn't converged.", "The remaining notes are on the crystal's structure and ground state.", "Learned potentials relaxed some other structures of this formula and put them higher, and DFT didn't calculate them, so one may still be lower."], "on_the_method": {"known_error": "It leaves out defects, dopants, polarons and two-phonon scattering, and our tests, in which ten mobilities came out 0.7 to 3.2 times those measured, had no run that failed a check, as this one did."}}, "run_times": {"this_property": ["ABINIT, PBEsol search for band valleys with its ground state (5 atoms, bands with spin–orbit coupling): 18 min on 32 vCPUs (Intel Xeon).", "ABINIT, PBEsol DFPT electron–phonon coupling with its ground state and iterative Boltzmann mobilities (5 atoms, 4×4×4 q-mesh, k-meshes up to 40×40×40 near the band edge, bands with spin–orbit coupling): 3.6 h on 60 vCPUs (Intel Xeon)."]}}